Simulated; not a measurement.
{"formula": "C2H4N8O2Zn", "space_group": "C2/c", "property": "electronic permittivity and Born charges", "method": {"name": "HSE06 perturbation theory, with the ions held, on the structure from r²SCAN+rVV10", "program": "dft", "known_error": "In our tests of HSE06 on 19 crystals without moments, the electronic permittivity was typically 2% from the measured one, and at worst 35% too low, but no tested crystal was molecular or hydrogen-bonded."}, "notes": ["The indices and the reflectance, at normal incidence, hold well below the gap and above the vibrations, and the polarisability is by Clausius and Mossotti's relation. A single permittivity is a mean over directions, and the single index and the reflectance follow from the mean electronic permittivity. The principal indices are listed lowest first, and the birefringence is their spread.", "Tensors have x along a and y in the plane of a and b, and a Born tensor is that of the atom at its site's listed position, with a row for each direction of the field. An element's sites are numbered in the structure's order.", "The structure's stability wasn't tested in HSE06.", "The remaining notes are on the crystal's structure and ground state.", "The gap in r²SCAN+rVV10 is typically 20 to 30% too narrow, by our tests."], "values": {"electronic_permittivity": 2.75, "refractive_index": 1.66, "principal_refractive_indices": [1.469, 1.692, 1.799], "birefringence": 0.329, "reflectance_below_the_gap": 0.061, "electronic_polarisability_Å3_per_formula_unit": 14.5, "electronic_permittivity_tensor": [[2.58, 0, 0.53], [0, 2.86, 0], [0.53, 0, 2.81]], "born_charges_e": [{"site": "Zn", "mean": 2.49, "tensor": [[2.36, 0, 0.15], [0, 2.65, 0], [0.23, 0, 2.46]]}, {"site": "C", "mean": 0.35, "tensor": [[0.37, 0.02, 0.17], [-0.01, 0.23, 0.05], [0.21, 0.12, 0.46]]}, {"site": "O", "mean": -1.3, "tensor": [[-1.15, 0.26, 0], [0.36, -1.49, 0.22], [0.05, 0.21, -1.28]]}, {"site": "N1", "mean": -0.51, "tensor": [[-0.37, 0.07, -0.05], [-0.31, -0.69, -0.45], [-0.24, -0.1, -0.45]]}, {"site": "N2", "mean": -0.49, "tensor": [[-0.49, -0.19, -0.17], [-0.44, -0.7, -0.25], [-0.04, 0.04, -0.29]]}, {"site": "N3", "mean": -0.3, "tensor": [[-0.26, 0.22, -0.08], [0.24, -0.13, 0.4], [-0.18, 0.29, -0.5]]}, {"site": "N4", "mean": -0.39, "tensor": [[-0.41, 0.27, -0.21], [0.31, -0.41, 0.38], [-0.13, 0.24, -0.36]]}, {"site": "H1", "mean": 0.71, "tensor": [[0.42, -0.12, 0.21], [-0.07, 0.82, -0.45], [0.22, -0.53, 0.88]]}, {"site": "H2", "mean": 0.68, "tensor": [[0.71, 0.38, 0.06], [0.55, 1.03, 0.01], [-0.01, -0.13, 0.31]]}]}, "structure": {"cell": {"a": 10.687, "b": 10.424, "c": 7.486, "beta": 127.69}, "sites": [["Zn", "4e", 0, 0.2138, 0.25], ["C", "8f", 0.0835, 0.4943, 0.3418], ["O", "8f", 0.005, 0.2211, 0.5284], ["N", "8f", 0.1638, 0.3842, 0.4025], ["N", "8f", 0.1755, 0.4093, 0.9759], ["N", "8f", 0.1834, 0.038, 0.8757], ["N", "8f", 0.1906, 0.0848, 0.42], ["H", "8f", 0.0458, 0.1504, 0.6367], ["H", "8f", 0.0771, 0.2686, 0.9779]], "relaxed_in": "r²SCAN+rVV10", "starting_structure": "a measured one from the Crystallography Open Database"}, "ground_state": {"method": "r²SCAN+rVV10", "program": "dft", "energy_above_hull_meV_per_atom": 230, "magnetic_order": "none"}, "run_times": {"this_property": ["HSE06 single point (34 atoms, 2×2×2 k-mesh): 18 s on 16 vCPUs (Intel Xeon).", "HSE06 DFPT permittivity and Born charges with their ground state (34 atoms, 2×2×2 k-mesh, further k-points of its own for the field's response): 73 s on 16 vCPUs (AMD EPYC).", "Together these used 24 vCPU-minutes."]}}